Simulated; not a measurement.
{"material": "amorphous C₈₉H₁₁ at 2.505 g/cm³", "nominal_atomic_percent": {"C": 89.0, "H": 11.0}, "how_its_cells_were_made": "Learned potentials (NEPs) cooled 6 melts of about 109 atoms (starting temperature 4000 K) at 35 to 140 K/ps, at the stated density. Of several coolings of each, the amorphous one of lowest energy was annealed by the learned potential PET-MAD. The amorphous ones were 3 from NEP89. VASP, in r²SCAN+rVV10 without spin, then relaxed each glass's atoms at 0 K. Springs hindered gas molecules from forming while it was hot. The density is an input. So fast a quench leaves far more dangling bonds than a real film has, and the composition may really crystallise or unmix.", "cell": "Number 3 of 3. One cell's values scatter about the glass's.", "atoms_in_the_cell": {"C": 97, "H": 12}, "structure": {"method": "A learned potential's quench, last relaxed in r²SCAN+rVV10 by our DFT code.", "cubic_cell_side_angstrom": 9.206, "positions_angstrom": {"C": [[5.88, 0.44, 1.7], [1.01, 6.74, 3.71], [5.07, 5.11, 5.53], [4.57, 3.87, 2.23], [3.32, 1.52, 7.06], [5.44, 1.29, 8.44], [2.8, 4.93, 6.92], [7.74, 5.11, 5.56], [8.47, 8.92, 6.41], [2.16, 4.64, 5.74], [9.02, 4.66, 7.72], [4.0, 7.3, 5.04], [2.57, 8.01, 8.51], [3.7, 1.15, 1.12], [6.99, 7.19, 8.29], [0.36, 3.1, 3.41], [0.23, 7.56, 8.29], [6.08, 6.89, 0.09], [3.46, 8.0, 3.8], [2.2, 5.04, 8.2], [3.31, 4.42, 2.35], [6.35, 5.93, 2.49], [6.46, 4.83, 6.07], [0.32, 8.12, 6.96], [2.55, 4.85, 1.3], [1.28, 5.31, 1.73], [0.84, 5.26, 8.57], [7.1, 8.6, 6.32], [0.8, 4.69, 5.48], [5.2, 3.39, 3.48], [4.41, 4.3, 9.09], [3.08, 4.77, 0.04], [5.19, 6.42, 3.16], [2.39, 1.76, 8.13], [1.29, 2.11, 3.79], [2.69, 7.91, 7.1], [9.0, 8.91, 2.9], [5.17, 0.86, 5.81], [1.43, 1.3, 1.18], [1.21, 8.96, 3.12], [5.0, 0.96, 0.59], [7.99, 1.24, 8.82], [2.96, 1.48, 5.67], [6.83, 6.33, 1.21], [4.8, 6.27, 4.61], [7.53, 1.45, 5.22], [3.58, 7.55, 0.11], [7.19, 4.97, 3.17], [2.61, 1.53, 0.32], [0.83, 9.17, 0.78], [3.89, 7.63, 6.46], [7.9, 0.87, 1.0], [8.7, 1.01, 5.99], [6.95, 1.48, 1.87], [2.61, 4.68, 3.5], [4.07, 0.32, 3.6], [6.25, 4.16, 7.29], [4.99, 7.54, 7.33], [5.13, 3.86, 0.98], [4.71, 1.25, 7.19], [1.84, 1.09, 2.69], [0.71, 1.77, 6.31], [3.31, 0.94, 2.49], [0.48, 2.49, 0.95], [8.23, 6.24, 0.75], [8.27, 7.03, 8.78], [9.13, 2.29, 8.73], [6.58, 8.57, 4.01], [1.04, 1.92, 7.69], [1.25, 8.23, 9.09], [8.91, 4.92, 6.32], [8.8, 6.87, 3.91], [8.82, 2.92, 2.15], [0.35, 5.56, 0.76], [6.51, 0.32, 5.33], [7.39, 2.65, 2.4], [8.1, 8.12, 3.65], [1.31, 5.34, 3.24], [4.51, 3.87, 4.79], [3.05, 4.28, 4.68], [0.3, 4.5, 4.07], [8.42, 3.48, 8.14], [6.78, 1.86, 8.28], [6.41, 7.7, 7.1], [7.1, 3.13, 7.82], [6.71, 3.57, 3.39], [4.98, 4.45, 7.8], [4.81, 7.28, 8.74], [1.91, 7.86, 3.56], [5.36, 8.93, 2.96], [1.68, 1.86, 5.22], [1.53, 8.21, 6.38], [8.2, 5.43, 4.12], [4.21, 4.99, 6.8], [4.56, 7.62, 2.79], [8.79, 0.05, 1.52], [4.1, 0.98, 4.94]], "H": [[1.19, 3.31, 0.87], [1.59, 8.61, 5.39], [3.44, 7.44, 1.17], [7.82, 1.6, 4.19], [7.13, 2.37, 5.63], [8.26, 0.36, 8.26], [5.06, 2.31, 3.51], [7.11, 3.31, 4.36], [6.16, 3.58, 0.82], [6.41, 8.8, 1.25], [4.64, 3.07, 5.51], [6.23, 7.66, 4.46]]}}, "density": {"method": "It's an input.", "g_per_cm3": 2.5}, "pressure": {"method": "The static pressure at that density, in r²SCAN+rVV10 by our DFT code.", "known_error": "It was within 1.5 GPa of VASP's in 19 films. It depends on the quench, and isn't a prediction of a deposited film's stress.", "gpa": 5.9}, "thermal_conductivity": {"method": "Calculated by the harmonic theory of Allen and Feldman, in r²SCAN+rVV10 without spin, by our plane-wave PAW DFT code. That relaxed the cell's atoms again at its volume, to 0.003 eV/Å, and found its force constants by perturbation theory, at 500 eV and the k-point (¼, ¼, ¼). They were interpolated to 4×4×4 wavevectors. The long-ranged forces of the Born charges are left out in this cell, where the filled and empty levels at that k-point, which may be a defect's, lie within 0.5 eV, and the levels there are smeared by 0.05 eV. A mode's diffusivity sums its couplings to the others by the heat flux, and we gave that sum's delta function a Gaussian's standard deviation of 2.7 meV, which is four spacings of the lower half of the modes. The modes have Bose–Einstein statistics, and the structure is frozen at every temperature. Anharmonicity, the long free paths of sound waves, any electrons' heat and a film's interfaces are left out.", "known_error": "It failed its check, and can read far too low. For 17 films of silicon nitride, silicon and carbon at room temperature, it gave a median 0.7 of the measured value, and 0.4 to 1.0 for eight in ten. It told them apart no better than one constant does. Hydrogenated silicon came out at a third of the measured value, and a bulk diamond-like carbon at under a tenth. Three carbon films read 0.8 to 1.5 at room temperature, and 0.4 to 0.9 at 100 K.", "cautions": ["Some of these results are doubtful; see the notes after them."], "at_300_k_w_per_m_k": 1.98, "along_x_y_and_z_at_300_k_w_per_m_k": [2.75, 0.962, 2.24], "by_temperature_w_per_m_k": {"100 K": 0.497, "150 K": 0.912, "200 K": 1.32, "250 K": 1.68, "300 K": 1.98, "400 K": 2.45, "500 K": 2.76, "600 K": 2.97}, "notes_on_the_results": {"cautions": ["In this cell, halving or doubling the Gaussian changes the value at 100 K by 24%."]}}, "notes_on_the_results": {"remarks": ["3 of the 6 melts ended with crystallites or stacked layers, and are left out."]}, "run_times": ["r²SCAN+rVV10 relaxation, perturbation theory and Allen–Feldman sums in our DFT code (109 atoms): 359 s on 16 vCPUs (AMD EPYC)."]}